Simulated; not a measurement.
{"formula": "CeZnTl", "space_group": "P6_3/mmc", "property": "surface energy and work function", "of": {"face": "(0 0 0 1)", "terminations": ["ZnTl, with Ce at 1.92 Å beneath it as cut", "Ce, with ZnTl at 1.92 Å beneath it as cut"]}, "method": {"name": "r²SCAN on a slab", "program": "dft"}, "notes": ["The cut breaks 15.3 Ce–Tl (3.35 Å), 15.3 Ce–Zn (3.35 Å) and 5.1 Ce–Ce (3.84 Å) bonds per nm², for the two new faces together.", "The slab's two sides differ, so its energy and stress are their means, and any pair of numbers is in the order of the terminations.", "The slab is bare and stoichiometric. A learned potential (PET-OMat) chose its cut and starting positions, from which r²SCAN relaxed it, with its middle held.", "The values leave out spin–orbit coupling.", "The remaining notes are on the crystal's structure and ground state.", "A real form can lie above another if it is made at high pressure or temperature. DFT can also misrank two forms, as r²SCAN puts rutile above anatase, and hcp Co above bcc.", "r²SCAN leaves the 4f electron of trivalent Ce at the Fermi level, which can make an insulator a metal. A partly filled 4f shell has several states in r²SCAN, and a calculation can end in one that is up to 0.1 eV per atom above the lowest.", "r²SCAN can give a metal moments that are too large, or that the real one lacks, and can choose the wrong order."], "caution": "Some of these results are doubtful; see the notes after them.", "values": {"mean_surface_energy_J_per_m2": null, "work_function_eV": null}, "structure": {"cell": {"a": 4.762, "c": 7.686}, "sites": [["Ce", "2a", 0, 0, 0], ["Zn", "2c", "1/3", "2/3", 0.25], ["Tl", "2d", "1/3", "2/3", 0.75]], "relaxed_in": "r²SCAN", "starting_structure": "a calculated one from the Materials Project", "slab": {"atoms": 24, "thickness_A": 15.4, "surface_cell": {"a": 4.76, "b": 8.25, "gamma": 90.0}}}, "ground_state": {"method": "r²SCAN", "program": "dft", "energy_above_hull_meV_per_atom": 40, "magnetic_order": "antiferromagnetic", "kind_of_order_is_decided_in_this_method": false}, "notes_on_the_results": {"notes": ["Those differ slightly, which adds to the error of any difference between the runs, and can by itself fail a check.", "The slab, or the cell that it's set against, may not have kept the crystal's state of spins and orbitals. So its figures are unreliable, and none is given as a value.", "The remaining notes are on the crystal's structure and ground state.", "The crystal lies 40 meV per atom above another structure of this formula, one from OQMD in space group P6_3mc.", "The magnetic order is undecided, since the lowest states are too close to rank with confidence."], "on_the_method": {"known_error": "None applies, since it gives no value."}}, "run_times": {"this_property": ["The learned potential PET-OMat, first guess at the structure, which DFT may not use (12 atoms): 7 s on 4 vCPUs (AMD EPYC).", "The learned potential PET-OMat, screening and relaxations of candidate slabs, 3 runs (at most 96 atoms): from 46 s (1 face) to 5.5 min (13 faces) on 16 vCPUs (AMD EPYC), summing to 7.2 min.", "r²SCAN relaxation in a fixed cell, with its SCF unconverged, 6 runs (spin-polarised, cell with vacuum): from 12 min (24 atoms, 40 k-points) to 2.1 h (48 atoms, 24 k-points) on 16 vCPUs (AMD EPYC), summing to 4.3 h.", "r²SCAN relaxation in a fixed cell, 4 runs (24 atoms, spin-polarised, cell with vacuum): from 36 min (40 k-points, 5 steps) to 79 min (40 k-points, 7 steps) on 32 vCPUs (AMD EPYC), summing to 3.6 h.", "r²SCAN single point, with its SCF unconverged, 4 runs (24 atoms, spin-polarised, cell with vacuum): from 26 min (60 k-points) to 59 min (96 k-points) on 16 vCPUs, summing to 2.4 h.", "r²SCAN single point, 4 runs (24 atoms, spin-polarised, cell with vacuum): from 36 min (96 k-points) to 88 min (60 k-points) on 32 vCPUs, summing to 4.6 h.", "r²SCAN single point, 3 runs (12 atoms, spin-polarised): from 33 s (756 k-points) to 48 s (720 k-points) on 16 vCPUs (AMD EPYC), summing to 2.0 min.", "r²SCAN relaxation in a fixed cell, out of memory (48 atoms, 24 k-points, spin-polarised, cell with vacuum): 2 s on 32 vCPUs (Intel Xeon).", "Together these used 369 vCPU-hours.", "These runs were for 5 cuts of its faces together."]}}